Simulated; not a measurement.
{"formula": "La6NiIn2", "space_group": "P-62m", "property": "relaxed structure and formation energy", "method": {"name": "r²SCAN", "program": "dft", "known_error": "On alloys and other crystals with few anions or none in our tests, it missed measured formation enthalpies by 0.05 eV per atom and volumes by 1.5% on average. Its competing phases and elements may have used any of our builds. Put on one zero, their energies agreed within 0.13 meV per atom in nine of ten, but about one magnetic run in fifty ended in another state."}, "notes": ["A learned potential took the relaxation's first steps, and DFT finished it. No distortion of lower symmetry was looked for, except any that an order of spins or orbitals brings, so the crystal may be unstable against one.", "The hull is built from a list of measured and predicted phases of these elements, in the same method. Most of those were relaxed by a learned potential and then loosely by DFT, which in a few left the potential's cell as it was.", "In our tests the cohesive energies of 22 transition metals missed by 0.4 eV per atom on average, and a compound carries its elements' errors in proportion.", "The states at the Fermi level are averaged over about 0.1 eV.", "A label such as La1 counts that element's sites, in the structure's order.", "The formation energy is relative to double hcp La, ferromagnetic fcc Ni and tetragonal In.", "Our list of phases has no other structure of this formula, so none was compared.", "r²SCAN can give a metal moments that are too large, or that the real one lacks, and can choose the wrong order."], "caution": "Some of these results are doubtful; see the notes after them.", "structure": {"cell": {"a": 9.169, "c": 3.906}, "sites": [["La", "3f", 0.4058, 0, 0], ["La", "3g", 0.7691, 0, 0.5], ["Ni", "1a", 0, 0, 0], ["In", "2d", "1/3", "2/3", 0.5]], "relaxed_in": "r²SCAN", "before_relaxation": {"source": "a calculated one from the Alexandria database", "space_group": "P-62m", "cell": {"a": 9.12, "c": 3.883}, "sites": [["La", "3f", 0.4021, 0, 0], ["La", "3g", 0.7645, 0, 0.5], ["Ni", "1a", 0, 0, 0], ["In", "2d", "1/3", "2/3", 0.5]]}}, "values": {"formation_energy_eV_per_atom": -0.386, "energy_above_hull_meV_per_atom": 36, "cohesive_energy_eV_per_atom": 4.06, "band_gap_eV": 0.0, "states_at_fermi_level_per_eV_per_atom": 0.8, "unenhanced_sommerfeld_coefficient_mJ_per_K2_per_mol_of_atoms": 1.87, "density_g_per_cm3": 6.55, "volume_Å3_per_atom": 31.6, "magnetic_order": "ferrimagnetic", "kind_of_order_is_decided_in_this_method": false, "net_moment_μB_per_formula_unit": 0.88, "dimensions_of_bonding": 3, "is_polar": false, "nearest_neighbours_Å": {"La–Ni": 2.88, "La–In": 3.4}, "neighbours": {"La1": "4 In at 3.40 Å, 1 Ni at 3.72 Å and 8 La (4 at 3.78, 2 at 3.86 and 2 at 3.91 Å)", "La2": "2 Ni at 2.88 Å (85° apart), 2 In at 3.62 Å and 10 La at 3.67 to 3.91 Å", "Ni": "9 La (6 at 2.88 and 3 at 3.72 Å)", "In": "9 La (6 at 3.40 and 3 at 3.62 Å)"}, "shortest_distances_of_other_pairs_Å": {"Ni–Ni": 3.91, "In–In": 3.91}, "lowest_mixture_of_other_formulas": [{"formula": "La8NiIn3", "space_group": "P6_3mc", "share_of_atoms": 0.87, "formation_energy_eV_per_atom": -0.447, "structure_is_by_analogy": true}, {"formula": "La12Ni6In", "space_group": "Im-3", "share_of_atoms": 0.092, "formation_energy_eV_per_atom": -0.293, "structure_is_by_analogy": true}, {"formula": "La3Ni", "space_group": "Pnma", "share_of_atoms": 0.039, "formation_energy_eV_per_atom": -0.167, "structure_is_from": "the Materials Project"}], "energy_above_that_mixture_meV_per_atom": 36}, "notes_on_the_results": {"notes": ["The relaxed crystal is itself among the listed phases, one from Alexandria.", "The magnetic order is undecided, since the lowest states are too close to rank with confidence.", "In its magnetic order, a distortion shifts atoms by up to 0.04 Å, which is averaged out in the structure that is given."]}, "run_times": {"relaxation_and_ground_state": ["The learned potential PET-OMat, first guess at the structure, which DFT may not use (9 atoms): 9 s on 4 vCPUs (Intel Xeon).", "r²SCAN single point, 14 runs (9 atoms): from 15 s (144 k-points, light settings) to 1.9 min (160 k-points, spin-polarised, light settings) on 4 vCPUs (AMD EPYC), summing to 13 min.", "r²SCAN single point, 16 runs (spin-polarised, light settings): from 31 s (18 atoms, 64 k-points) to 3.8 min (18 atoms, 80 k-points) on 16 vCPUs (AMD EPYC), summing to 22 min.", "r²SCAN relaxation (9 atoms, 160 k-points, 5 steps): 41 s on 4 vCPUs (AMD EPYC).", "r²SCAN relaxation, 9 runs (spin-polarised): from 68 s (9 atoms, 128 k-points, 5 steps) to 6.1 min (18 atoms, 234 k-points, 4 steps) on 16 vCPUs (AMD EPYC), summing to 24 min.", "r²SCAN single point with band energies (18 atoms, 234 k-points, bands at 108 k-points, spin-polarised): 5.1 min on 16 vCPUs (AMD EPYC).", "Together these used 14 vCPU-hours."]}}